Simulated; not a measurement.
{"formula": "Np2Rh3Ir3", "space_group": "Pmmm", "property": "relaxed structure and formation energy", "method": {"name": "r²SCAN", "program": "dft", "known_error": "On compounds of Pa to Cm in our tests, with or without rVV10, it missed over 50 measured formation enthalpies by 0.07 to 0.08 eV per atom and 147 volumes by 2.2% on average."}, "notes": ["A learned potential took the relaxation's first steps, and DFT finished it. No distortion of lower symmetry was looked for, except any that an order of spins or orbitals brings, so the crystal may be unstable against one.", "The values with spin–orbit coupling rest on a further run, with no atom moved and the spins started along c. All the others leave it out. With Pa to Cm we haven't tested the coupling's effect on the formation energy against measurement, and it can differ much between functionals and between programs.", "The hull is built from a list of measured and predicted phases of these elements, in the same method. Most of those were relaxed by a learned potential and then loosely by DFT, which in a few left the potential's cell as it was.", "In our tests the cohesive energies of 22 transition metals missed by 0.4 eV per atom on average, and a compound carries its elements' errors in proportion.", "In our tests the cohesive energies of Th to Cm missed by up to 1 eV per atom.", "The states at the Fermi level are averaged over about 0.1 eV.", "A label such as Rh1 counts that element's sites, in the structure's order.", "The formation energy is relative to α-Np, fcc Rh and fcc Ir.", "Our list of phases has no other structure of this formula, so none was compared.", "A partly filled 5f shell has several states in r²SCAN, and a calculation can end in one that is up to 0.1 eV per atom above the lowest, with another gap and another ranking of the magnetic orders. In our tests, r²SCAN's volumes for metals with moments on uranium, plutonium or americium ran from 6% too small to 15% too large.", "The moments on neptunium are the spins alone, without the orbital moment, which opposes the spin and is usually as large or larger. The real moments on neptunium, and their order, may be quite different, and in many such metals they vanish.", "Neptunium has no stable isotope, so this crystal is radioactive.", "DFT can miss strong correlation in the 5f bands of neptunium, so the real states at the Fermi level may be quite different.", "r²SCAN can give a metal moments that are too large, or that the real one lacks, and can choose the wrong order."], "caution": "Some of these results are doubtful; see the notes after them.", "values": {"formation_energy_eV_per_atom": -0.543, "energy_above_hull_meV_per_atom": 10, "cohesive_energy_eV_per_atom": 6.35, "band_gap_eV": 0.0, "states_at_fermi_level_per_eV_per_atom": 0.92, "unenhanced_sommerfeld_coefficient_mJ_per_K2_per_mol_of_atoms": 2.17, "density_g_per_cm3": 17.23, "volume_Å3_per_atom": 16.38, "magnetic_order": "antiferromagnetic", "kind_of_order_is_decided_in_this_method": true, "net_moment_μB_per_formula_unit": 0.0, "formation_energy_with_spin_orbit_eV_per_atom": -0.562, "band_gap_with_spin_orbit_eV": 0.0, "states_at_fermi_level_with_spin_orbit_per_eV_per_atom": 1.4, "dimensions_of_bonding": 3, "is_polar": false, "nearest_neighbours_Å": {"Np–Ir": 2.84, "Np–Rh": 2.84, "Rh–Ir": 2.84}, "neighbours": {"Np": "6 Rh (2 at 2.84 and 4 at 2.85 Å) and 6 Ir (2 at 2.84 and 4 at 2.86 Å) [cuboctahedron]", "Rh1": "4 Np at 2.84 Å, 4 Ir at 2.85 Å and 4 Rh at 2.86 Å [cuboctahedron]", "Rh2": "6 Ir (2 at 2.84 and 4 at 2.85 Å), 4 Np at 2.85 Å and 2 Rh at 2.86 Å [cuboctahedron]", "Ir1": "4 Np at 2.84 Å and 8 Rh at 2.85 Å [cuboctahedron]", "Ir2": "4 Rh at 2.84 Å, 4 Ir at 2.85 Å and 4 Np at 2.86 Å [cuboctahedron]", "Ir3": "4 Rh at 2.85 Å, 4 Ir at 2.85 Å and 4 Np at 2.86 Å [cuboctahedron]"}, "lowest_mixture_of_other_formulas": [{"formula": "NpIr3", "space_group": "R-3m", "share_of_atoms": 0.5, "formation_energy_eV_per_atom": -0.55, "structure_is_by_analogy": true}, {"formula": "NpRh3", "space_group": "Pm-3m", "share_of_atoms": 0.5, "formation_energy_eV_per_atom": -0.556, "structure_is_from": "the Materials Project"}], "energy_above_that_mixture_meV_per_atom": 10}, "structure": {"cell": {"a": 4.041, "b": 4.027, "c": 8.052}, "sites": [["Np", "2q", 0, 0, 0.2485], ["Rh", "1e", 0, 0.5, 0], ["Rh", "2t", 0.5, 0.5, 0.2509], ["Ir", "1b", 0.5, 0, 0], ["Ir", "1d", 0.5, 0, 0.5], ["Ir", "1g", 0, 0.5, 0.5]], "relaxed_in": "r²SCAN", "before_relaxation": {"source": "a calculated one from the Alexandria database", "space_group": "Pmmm", "cell": {"a": 4.035, "b": 4.043, "c": 8.064}, "sites": [["Np", "2q", 0, 0, 0.2486], ["Rh", "1e", 0, 0.5, 0], ["Rh", "2t", 0.5, 0.5, 0.2512], ["Ir", "1b", 0.5, 0, 0], ["Ir", "1d", 0.5, 0, 0.5], ["Ir", "1g", 0, 0.5, 0.5]]}}, "notes_on_the_results": {"notes": ["The relaxed crystal is itself among the listed phases, one from Alexandria.", "Spin–orbit coupling's change in the states at the Fermi level is so large that it may come from a sharp peak in the density of states, and is then unreliable."]}, "run_times": {"relaxation_and_ground_state": ["The learned potential PET-OMat, first guess at the structure, which DFT may not use (8 atoms): 6 s on 4 vCPUs (Intel Xeon).", "r²SCAN single point, 13 runs: from 35 s (8 atoms, 216 k-points, light settings) to 2.7 min (8 atoms, 216 k-points, spin-polarised, light settings) on 4 vCPUs (Intel Xeon), summing to 20 min.", "r²SCAN single point, 11 runs (spin-polarised): from 21 s (16 atoms, 144 k-points, light settings) to 3.7 min (8 atoms, 648 k-points) on 16 vCPUs (Intel Xeon), summing to 9.5 min.", "r²SCAN relaxation, 4 runs (spin-polarised): from 1.9 min (8 atoms, 294 k-points, 5 steps) to 3.8 min (16 atoms, 324 k-points, 4 steps) on 16 vCPUs (Intel Xeon), summing to 11 min.", "r²SCAN single point with band energies (8 atoms, 648 k-points, bands at 292 k-points, spin-polarised): 3.9 min on 16 vCPUs (Intel Xeon).", "r²SCAN single point with density of states (8 atoms, 144 k-points, 1,152-point k-mesh for the density of states, spin-polarised): 63 s on 16 vCPUs (Intel Xeon).", "r²SCAN+SOC single point with density of states (8 atoms, 144 k-points, 1,152-point k-mesh for the density of states): 21 min on 16 vCPUs (Intel Xeon).", "Together these used 14 vCPU-hours."]}}